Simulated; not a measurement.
{"formula": "Ag3F8", "space_group": "P2_1/c", "property": "lattice thermal conductivity", "of": {"temperature_K": 600}, "method": {"name": "the phonons' Boltzmann equation with three-phonon, four-phonon and isotope scattering but none by spins, and wave-like tunnelling between branches, on forces from r²SCAN", "program": "The DFT code, phono3py 4.13 and FourPhonon 1.3, with our own scripts for the force constants", "known_error": "In our tests near 300 K, some in PBEsol, crystals that were too anharmonic for this method or had imaginary modes came out at 0.3 to 4 times the measured value."}, "notes": ["An element's sites are numbered in the order in which the structure lists them.", "Wavevectors q are in the reciprocal axes of the conventional cell.", "The remaining notes are on the crystal's structure and ground state.", "r²SCAN can choose the wrong magnetic order, or give one to a crystal that really has none."], "caution": "Some of these results are doubtful; see the notes after them.", "values": {"conductivity_W_per_m_K": null}, "structure": {"cell": {"a": 4.952, "b": 11.155, "c": 6.961, "beta": 128.99}, "sites": [["Ag", "2a", 0, 0, 0], ["Ag", "4e", 0.2506, 0.1855, 0.5218], ["F", "4e", 0.0522, 0.7183, 0.7695], ["F", "4e", 0.0894, 0.0347, 0.3373], ["F", "4e", 0.4173, 0.1679, 0.208], ["F", "4e", 0.4621, 0.5928, 0.6711]], "relaxed_in": "r²SCAN", "starting_structure": "a measured one from the Crystallography Open Database"}, "ground_state": {"method": "r²SCAN", "program": "dft", "energy_above_hull_meV_per_atom": 0, "magnetic_order": "antiferromagnetic", "kind_of_order_is_decided_in_this_method": false}, "notes_on_the_results": {"notes": ["The conductivity isn't settled, since at 600 K the calculated widths of its phonons are on average 9.8% of their frequencies, and we trust this perturbation theory only up to 8%. The fitted force constants give no imaginary phonon.", "The solution itself came to 0.90 W/(m K), as a mean over directions. That and the figures below may be far off, and count as no values. In our tests, crystals that were too anharmonic mostly came out at 0.4 to 0.9 times their measured conductivities, but CuI at 4 times. The force constants were fitted to the forces in 36 randomly displaced supercells, with Born charges found by perturbation theory with PBEsol+U, on the crystal as relaxed in that, with a U of 5 eV on Ag.", "By direction, the solution came to 0.57 W/(m K) along a, 0.84 along b and 0.93 along c, and its principal values are 0.56, 0.84 and 1.28. The lowest lies 5° from a.", "The forces are those of the antiferromagnetic state that was calculated, at 0 K. Its spins then have less symmetry than the crystal, so the fit averages the force constants over their domains, and misses the harmonic forces by 0.8%. Heat that the spins carry is left out, and so is their scattering of phonons. That scattering would lower the lattice's part, above all where the spins are disordered. In our test at 300 K, MnF₂, MnO and MnTe, and NiO and Fe₂O₃ with a U, came out at 0.7 to 1.4 times their measured conductivities, but Cr₂O₃ at 3.4 times.", "The heat capacity is 2.92 MJ/(m³ K). In displacements as large as classical thermal motion's, the cubic forces are 27% of the harmonic ones. The strongest bonds set that figure, which says little of a loosely held atom. Over all the modes, most of which carry little heat, the phonons' widths are on average 9.8% of their frequencies. Four-phonon collisions make 27% of the scattering of those that carry the heat.", "Half of the heat is carried by phonons below 41 cm⁻¹, and nine tenths below 180, in a spectrum that reaches 598 and whose widest gap runs from 356 to 421. Half is carried by free paths of over 2.6 nm, in modes that hold 1.8% of the heat capacity. Half is carried by phonons that are faster than 1.6 km/s, and half by those that live longer than 1.6 ps. These medians follow whichever modes still carry the heat, so more scattering can raise them. Those figures are of the mean over directions. In the worst one, half of the heat is carried by modes that hold 0.67% of the heat capacity, and the carriers' velocities have a median component that way of 0.97 km/s, and their lifetimes a median of 1.9 ps. In the best, those are 1.5%, 1.3 km/s and 1.4 ps.", "By frequency, in steps of 50 cm⁻¹ from zero, the shares of the heat are 60, 22, 5, 4, 2, 1 and 1%, with 4% above 350. By branch, counted from the lowest at each wavevector, the first 6 carry 20, 21, 16, 8, 4 and 2%, and the other 60 together 28%.", "These are the 8 modes with the largest shares of the heat on this mesh of 315 wavevectors, each with its number of equivalent wavevectors, its frequency, speed and lifetime, and their joint share: branch 3 at q = (0, 0, 1/7), ×2, 31 cm⁻¹, 2.9 km/s, 5.5 ps, 2.0%; branch 2 at q = (0, 1/5, 0), ×2, 12 cm⁻¹, 1.9 km/s, 20 ps, 1.9%; branch 1 at q = (1/9, 0, −1/7), ×2, 11 cm⁻¹, 2.0 km/s, 12 ps, 1.8%; branch 2 at q = (1/9, 1/5, 0), ×4, 22 cm⁻¹, 2.0 km/s, 6.4 ps, 1.7%; branch 1 at q = (1/9, 1/5, −1/7), ×4, 13 cm⁻¹, 2.0 km/s, 6.3 ps, 1.7%; branch 2 at q = (0, 1/5, 1/7), ×4, 21 cm⁻¹, 2.1 km/s, 5.4 ps, 1.6%; branch 3 at q = (1/9, 1/5, −1/7), ×4, 28 cm⁻¹, 2.6 km/s, 3.5 ps, 1.5%; branch 1 at q = (0, 1/5, 1/7), ×4, 14 cm⁻¹, 1.8 km/s, 7.3 ps, 1.5%. The modes nearest Γ also stand for the longer waves that the mesh misses, so their shares, and those of the lowest frequencies, depend on the mesh. The four-phonon rates are sampled at random, so the lifetime and share of a mode that is scattered mostly that way can be far off.", "It would be 21% higher without four-phonon scattering, the same with one isotope of each element, and the same by relaxation times, which treat every collision as resisting the flow. Tunnelling between modes gives 51% of it, or 0.46 W/(m K), which is left out of the shares of the heat above. Our own correction for the longest sound waves, which phono3py's mesh samples poorly, gives 5% of the conductivity. In grains of 100 nm, whose walls scatter every phonon, it is 0.87 W/(m K), or 97% as much. Of the heat in those grains, tunnelling aside, half is carried below 43 cm⁻¹ and nine tenths below 185, and the lowest three branches carry 55%. With the bulk crystal's tunnelling, the conductivity within such a grain is 0.55 W/(m K) along a, 0.82 along b and 0.90 along c. Tunnelling isn't calculated again for the mean values without four-phonon scattering, with one isotope of each element and in grains, but is held at 0.46 W/(m K).", "By the fitted force constants, the lowest optical mode at Γ is 30 cm⁻¹, with 67% of its kinetic energy on Ag (41% on Ag2 and 27% on Ag1) and 33% on F; and the lowest mode of the waves that double the cell, at q = (0, 1/2, 0), is 20 cm⁻¹, with 65% of its kinetic energy on Ag (46% on Ag2 and 19% on Ag1) and 35% on F. Under 40 cm⁻¹ the fit can be off by tens of cm⁻¹, and can hide a weak instability.", "At 600 K its phonons are strongly damped. Heat then also shifts their frequencies, which is left out, and can change the value by a third or more.", "A separate calculation of its harmonic spectrum, by frozen waves, found no imaginary mode at its own wavevectors.", "The remaining notes are on the crystal's structure and ground state.", "The magnetic order is undecided, since the lowest states are too close to rank with confidence.", "The gap depends on the order: in r²SCAN and on the same k-points, another state, with a net moment of 1.0 μB per formula unit, has a gap that is 0.11 eV narrower.", "Without a U, the gap in r²SCAN of a compound with moments on an open d shell can be several times too narrow."]}, "run_times": {"this_property": ["Drawing of randomly displaced supercells: 3 s on 4 vCPUs (AMD EPYC).", "r²SCAN single point, 40 runs (spin-polarised): from 52 s (132 atoms, 4 k-points) to 8.1 min (220 atoms, 2×2×2 k-mesh) on 16 vCPUs (AMD EPYC), summing to 1.7 h.", "PBEsol+U single point, 2 runs (44 atoms, 20 k-points, spin-polarised): 19 to 29 s each on 16 vCPUs (AMD EPYC).", "PBEsol+U search for the lowest filling of the orbitals (44 atoms, 6 k-points, spin-polarised, light settings): 76 s on 4 vCPUs (AMD EPYC).", "PBEsol+U relaxation, 2 runs (44 atoms, spin-polarised): 69 s (20 k-points, 10 steps) and 80 s (72 k-points, 2 steps) on 16 vCPUs (AMD EPYC).", "PBEsol+U single point with band energies, 3 runs (44 atoms, 72 k-points, spin-polarised): from 1.9 min (bands at 27 k-points) to 2.5 min (bands at 68 k-points) on 16 vCPUs (AMD EPYC), summing to 6.6 min.", "PBEsol+U DFPT permittivity and Born charges with their ground state (44 atoms, 40 k-points, 160-point k-mesh for the field's response in a reduced basis, spin-polarised): 18 min on 32 vCPUs (AMD EPYC).", "phono3py and FourPhonon, phonon Boltzmann transport with three-phonon scattering and randomly sampled four-phonon processes, after a fit of force constants to given forces (22 atoms, 315 three-phonon q-points): 8.3 min on 16 vCPUs (AMD EPYC).", "Together these used 42 vCPU-hours."]}}